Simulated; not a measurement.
{"material": "amorphous SiO₂/largely crystalline HfO₂ with an oxide layer of Gd, at 3.6×10¹⁴ cations/cm²", "family": "thinner and thicker dipole layers between amorphous silica and largely crystalline hafnia", "design": {"dopant": "Gd", "codopant": null, "share": 50, "cations": 4}, "added_cations_1e14_per_cm2": {"Gd": 3.63}, "method": "Learned potentials made this structure. NEP89 quenched the two films, and PET-MAD relaxed them, and then, with every mass set to 25 u, melted the middle of the stack at 5000 K, held it at 3200 K for 4.5 ps, cooled it to 1400 K in 9 ps and then to 100 K, and relaxed it. r²SCAN in VASP at 420 eV (PAW, Γ point, dipole correction) then relaxed it for up to 12 steps, towards 0.12 eV/Å. Atoms tagged 0 stayed where the potentials put them, and those tagged 2 moved as one body. A threshold shift is the vacuum step of a blank, which is the same stack with a layer of HfO₂, less this stack's. The learned potential is poor for open 4f shells, so it melted Y in place of Gd, and only the DFT relaxation tells the two apart. There Gd is trivalent, with its 4f electrons held in the core, so their levels are left out of the gap. Our DFT code has no PAW file of Eu, Gd or Yb with 4f in the core, so VASP calculated these cells. The undoped ones are our DFT code's. The blank's layer has as many cations as this one. What HSE06 adds to the blank is taken from a blank with eight. No cell was tested for whether bonds still join the silica to the hafnia.", "check_against_measurements": "At this dose the method failed its check. With La, Al and Y, mean shifts from the blank were 0.165 V off, where predicting no shift gives 0.166, though the three came out in the measured order. From the stack with no layer, which wasn't the check's zero, they were 0.05 V off. The measured values were interpolated or scaled from other doses, and the other elements and quantities are unchecked at this one. Measured with Gd alone, in other stacks: about −0.35 V from a cap of unknown dose, though +0.11 V without the gate's silicon overlayer (Caraveo-Frescas et al., Applied Physics Letters, 2012).", "limits": "There is no silicon channel, gate metal or fixed charge, and the layer was put at the interface by hand. The potentials have no explicit long-range electrostatics. PET-MAD's energies favour large dipoles more than r²SCAN's do, so it probably exaggerates differences between layers. The slab's free faces can set its gap. The melt's height is fixed by an assumed volume for each oxide, which the added thickness mostly repeats.", "note": "This is one small glass. Its step scatters from glass to glass by 0.6 to 1.2 V, depending on the layer, so only the mean of many is a prediction. A state's shares are of its weight inside VASP's PAW spheres, and another division would give other shares.", "zero_of_the_shifts": "The blank only adds HfO₂ to HfO₂, which should shift nothing, yet its vacuum step lies 0.21 ± 0.05 V from that of the stack with no layer, for an unknown cause. So the zero of these shifts is unsure by about that much, and those from the blank were mostly more negative than the measured ones.", "threshold_shift_of_all_cells_V": {"mean": -0.266, "standard_error": 0.08, "cells": 127, "mean_from_the_stack_with_no_layer": -0.051}, "r2SCAN": {"vacuum_step_hafnia_less_silica_eV": 0.705, "slab_gap_eV": 4.013, "highest_filled_state_shares": {"Si": 0.0, "O": 0.92, "Hf": 0.08, "Gd": 0.0}, "lowest_empty_state_shares": {"Si": 0.0, "O": 0.15, "Hf": 0.81, "Gd": 0.04}, "threshold_shift_V": -1.203, "largest_force_left_eV_per_angstrom": 0.076, "dopants": {"Gd": {"effective_coordination_number": 5.28, "oxygen_bond_angstrom": 2.261, "share_of_its_oxygens_on_Si": 0.56, "share_of_its_oxygens_on_Hf": 0.61}}, "Si_O_Si_bridges": 40, "oxygens_on_one_Si": 16, "O_O_bonds": 0}, "structure_from_the_learned_potentials": {"cell_angstrom": [10.5, 10.5, 29.0], "elements": "Si O O Si Si Si Si O O Si Si O Si O O O O O O Si O O Si O O O O Si O Si O Si O O O O O O Si O O O Si O Si O Si Si O Si O Si Si O O Si O O O O O O O Si O Si O O O O O O O O O O Hf O O O O O O Hf Hf O Hf Hf Hf Hf O Hf O O Hf Hf Hf O O O O O O Hf Hf O O O O O O O Hf O O Hf O O O O O Hf O Hf O O O O O O O Hf O Hf O Hf Hf O O O Hf O Hf Hf O Gd Gd O O Gd O O Gd O", "tags": "1110011111001010100011011001101010001010101110000111001010011011011101011112112112111111121112112111212211211121221112212111221212211211211122111111111111", "positions_angstrom": [[9.304, 3.269, 11.862], [4.701, 5.033, 10.441], [10.448, 9.977, 12.558], [3.596, 3.694, 6.748], [5.059, 10.08, 8.568], [4.474, 3.366, 16.248], [3.677, 6.01, 11.178], [9.47, 1.689, 11.682], [4.25, 1.57, 13.11], [1.555, 10.208, 12.628], [6.963, 6.134, 8.336], [6.933, 4.547, 8.626], [9.46, 0.115, 11.362], [4.485, 0.013, 5.358], [2.423, 7.51, 14.017], [4.47, 0.942, 7.872], [1.906, 1.121, 11.93], [0.477, 1.61, 8.015], [4.698, 9.013, 7.42], [1.615, 8.083, 7.207], [4.234, 6.216, 12.708], [10.396, 5.885, 9.468], [4.222, 6.594, 6.701], [8.159, 3.754, 10.81], [8.046, 9.936, 11.624], [10.227, 4.294, 7.357], [6.672, 10.283, 8.735], [3.666, 8.871, 11.086], [0.134, 4.099, 11.482], [5.058, 1.201, 6.355], [6.207, 0.726, 14.541], [3.952, 9.093, 5.957], [10.023, 10.409, 9.855], [4.401, 7.62, 5.42], [2.312, 8.982, 5.998], [0.42, 6.954, 7.135], [3.854, 7.436, 10.406], [8.428, 6.353, 7.633], [4.439, 3.544, 9.861], [5.656, 6.439, 7.444], [10.118, 7.269, 16.264], [4.059, 3.789, 8.296], [2.915, 2.28, 12.388], [3.416, 2.939, 10.995], [7.262, 3.285, 9.557], [4.502, 2.638, 5.904], [7.608, 0.792, 7.836], [0.862, 3.185, 7.832], [8.03, 2.126, 8.707], [7.723, 6.91, 14.001], [9.288, 2.613, 18.634], [0.871, 4.889, 10.308], [9.959, 5.845, 7.874], [2.048, 3.235, 6.732], [7.603, 6.845, 12.434], [10.395, 0.1, 8.269], [6.911, 7.144, 9.568], [1.39, 3.783, 9.259], [3.802, 5.15, 6.1], [4.517, 9.841, 10.09], [4.532, 8.756, 12.499], [8.996, 0.065, 7.407], [9.161, 3.6, 13.44], [3.956, 7.542, 13.636], [0.916, 9.347, 8.008], [5.666, 2.039, 13.756], [5.804, 2.68, 9.984], [8.844, 5.866, 14.59], [6.688, 1.162, 6.52], [2.126, 5.62, 11.028], [2.917, 7.122, 7.616], [6.767, 2.832, 12.95], [3.456, 10.292, 19.462], [10.35, 5.903, 18.445], [2.752, 9.864, 16.922], [6.724, 0.33, 23.642], [1.94, 5.188, 17.653], [5.352, 9.485, 17.217], [8.653, 6.106, 22.002], [9.061, 10.159, 18.962], [1.056, 1.026, 19.112], [9.918, 4.066, 21.261], [7.783, 8.846, 17.147], [2.864, 1.185, 18.087], [9.275, 5.522, 16.672], [7.455, 6.175, 17.493], [3.561, 8.442, 18.332], [5.702, 5.516, 18.844], [0.117, 2.509, 20.27], [5.251, 5.906, 22.512], [6.596, 8.543, 19.728], [5.614, 2.293, 20.585], [9.094, 7.599, 19.876], [3.564, 9.498, 22.47], [9.67, 8.256, 17.992], [10.314, 6.027, 20.648], [7.59, 7.684, 21.296], [6.124, 1.497, 18.687], [10.201, 9.774, 16.477], [3.682, 5.087, 18.849], [6.636, 4.908, 23.486], [9.864, 1.6, 15.277], [0.356, 7.607, 21.766], [5.484, 9.949, 22.452], [7.457, 4.207, 14.339], [3.476, 7.696, 20.122], [7.397, 2.773, 21.552], [6.134, 6.181, 20.689], [2.32, 7.14, 17.272], [1.4, 1.861, 16.728], [1.975, 2.569, 21.387], [3.762, 2.37, 19.506], [2.728, 0.641, 21.214], [6.049, 7.977, 22.622], [5.602, 3.967, 17.223], [6.323, 7.676, 16.4], [2.151, 10.158, 14.132], [6.369, 0.362, 20.835], [4.609, 4.193, 21.489], [4.782, 8.113, 14.929], [3.497, 6.638, 23.014], [2.892, 4.128, 20.508], [6.736, 3.875, 19.434], [0.843, 2.872, 15.101], [8.532, 9.364, 21.913], [9.876, 0.898, 21.357], [7.986, 1.012, 16.999], [8.888, 2.493, 23.591], [7.629, 8.378, 14.644], [1.824, 5.732, 20.979], [4.444, 1.384, 22.038], [6.927, 10.094, 18.632], [4.134, 1.777, 16.503], [8.166, 1.022, 22.473], [0.782, 8.716, 18.989], [10.198, 9.401, 20.695], [8.29, 4.149, 22.687], [1.369, 3.796, 19.059], [8.118, 3.783, 16.137], [4.965, 7.036, 17.697], [2.447, 7.765, 21.77], [1.442, 9.696, 21.518], [10.095, 1.013, 17.478], [7.355, 2.829, 17.847], [6.469, 6.064, 14.734], [1.404, 8.46, 15.664], [6.744, 8.333, 11.208], [2.157, 3.071, 13.575], [2.169, 9.184, 11.492], [4.239, 10.327, 15.309], [0.486, 4.495, 16.194], [3.085, 4.171, 16.263], [8.333, 10.436, 15.138], [5.35, 3.301, 14.827]]}, "structure_after_r2SCAN": {"cell_angstrom": [10.5, 10.5, 29.0], "elements": "Si O O Si Si Si Si O O Si Si O Si O O O O O O Si O O Si O O O O Si O Si O Si O O O O O O Si O O O Si O Si O Si Si O Si O Si Si O O Si O O O O O O O Si O Si O O O O O O O O O O Hf O O O O O O Hf Hf O Hf Hf Hf Hf O Hf O O Hf Hf Hf O O O O O O Hf Hf O O O O O O O Hf O O Hf O O O O O Hf O Hf O O O O O O O Hf O Hf O Hf Hf O O O Hf O Hf Hf O Gd Gd O O Gd O O Gd O", "tags": "1110011111001010100011011001101010001010101110000111001010011011011101011112112112111111121112112111212211211121221112212111221212211211211122111111111111", "positions_angstrom": [[9.327, 3.323, 11.839], [4.748, 5.016, 10.447], [10.398, 9.964, 12.467], [3.596, 3.694, 6.748], [5.059, 10.08, 8.568], [4.322, 3.494, 16.054], [3.718, 6.017, 11.138], [9.546, 1.748, 11.65], [4.168, 1.606, 12.995], [1.507, 10.167, 12.453], [6.963, 6.134, 8.336], [6.933, 4.547, 8.626], [9.415, 0.175, 11.332], [4.485, 0.013, 5.358], [2.236, 7.478, 13.836], [4.47, 0.942, 7.872], [1.908, 1.048, 11.708], [0.477, 1.61, 8.015], [4.698, 9.013, 7.42], [1.615, 8.083, 7.207], [4.191, 6.234, 12.68], [10.399, 5.901, 9.455], [4.222, 6.594, 6.701], [8.185, 3.781, 10.777], [7.968, 10.084, 11.622], [10.227, 4.294, 7.357], [6.672, 10.283, 8.735], [3.609, 8.854, 11.02], [0.144, 4.18, 11.483], [5.058, 1.201, 6.355], [6.112, 0.835, 14.42], [3.952, 9.093, 5.957], [9.978, 10.419, 9.834], [4.401, 7.62, 5.42], [2.312, 8.982, 5.998], [0.42, 6.954, 7.135], [3.935, 7.434, 10.353], [8.428, 6.353, 7.633], [4.446, 3.541, 9.852], [5.656, 6.439, 7.444], [9.921, 7.39, 16.075], [4.059, 3.789, 8.296], [2.814, 2.25, 12.267], [3.366, 2.962, 10.922], [7.263, 3.286, 9.556], [4.502, 2.638, 5.904], [7.608, 0.792, 7.836], [0.862, 3.185, 7.832], [8.03, 2.126, 8.707], [7.536, 6.956, 13.848], [9.118, 2.726, 18.447], [0.891, 4.921, 10.289], [9.959, 5.845, 7.874], [2.048, 3.235, 6.732], [7.446, 6.82, 12.279], [10.395, 0.1, 8.269], [6.916, 7.195, 9.52], [1.39, 3.783, 9.259], [3.802, 5.15, 6.1], [4.49, 9.849, 10.069], [4.387, 8.791, 12.473], [8.996, 0.065, 7.407], [9.154, 3.642, 13.419], [3.791, 7.55, 13.578], [0.916, 9.347, 8.008], [5.582, 2.129, 13.612], [5.809, 2.667, 9.973], [8.694, 5.946, 14.424], [6.688, 1.162, 6.52], [2.168, 5.657, 10.937], [2.917, 7.122, 7.616], [6.706, 2.909, 12.812], [3.271, 10.408, 19.256], [10.174, 6.015, 18.252], [2.6, 9.99, 16.758], [6.531, 0.446, 23.416], [1.794, 5.277, 17.455], [5.198, 9.587, 17.06], [8.461, 6.222, 21.776], [8.872, 10.263, 18.771], [0.874, 1.151, 18.901], [9.725, 4.182, 21.035], [7.621, 8.994, 16.906], [2.668, 1.306, 17.877], [9.139, 5.631, 16.518], [7.313, 6.302, 17.311], [3.418, 8.568, 18.156], [5.501, 5.606, 18.669], [-0.063, 2.626, 20.075], [5.059, 6.023, 22.286], [6.433, 8.66, 19.492], [5.418, 2.413, 20.381], [8.908, 7.709, 19.676], [3.372, 9.614, 22.244], [9.474, 8.375, 17.807], [10.117, 6.148, 20.45], [7.398, 7.801, 21.07], [5.943, 1.63, 18.501], [10.058, 9.886, 16.336], [3.506, 5.169, 18.652], [6.443, 5.024, 23.26], [9.674, 1.684, 15.159], [0.163, 7.723, 21.54], [5.291, 10.065, 22.226], [7.345, 4.296, 14.2], [3.311, 7.802, 19.922], [7.205, 2.889, 21.326], [5.957, 6.298, 20.481], [2.185, 7.232, 17.118], [1.222, 2.018, 16.522], [1.783, 2.686, 21.161], [3.559, 2.467, 19.312], [2.535, 0.757, 20.988], [5.857, 8.093, 22.396], [5.453, 4.085, 17.035], [6.174, 7.749, 16.274], [2.109, 10.154, 13.945], [6.177, 0.478, 20.609], [4.417, 4.309, 21.263], [4.562, 8.128, 14.887], [3.305, 6.754, 22.788], [2.694, 4.242, 20.304], [6.574, 3.998, 19.237], [0.594, 2.991, 14.894], [8.34, 9.48, 21.687], [9.684, 1.014, 21.131], [7.809, 1.123, 16.852], [8.696, 2.61, 23.365], [7.38, 8.441, 14.418], [1.632, 5.848, 20.754], [4.252, 1.5, 21.812], [6.749, 10.236, 18.436], [3.959, 1.916, 16.325], [7.973, 1.138, 22.247], [0.586, 8.823, 18.789], [10.005, 9.519, 20.495], [8.098, 4.265, 22.461], [1.195, 3.908, 18.845], [7.972, 3.898, 15.988], [4.814, 7.146, 17.558], [2.255, 7.881, 21.544], [1.25, 9.812, 21.292], [9.924, 1.142, 17.289], [7.19, 2.937, 17.678], [6.312, 6.105, 14.609], [1.265, 8.523, 15.515], [6.671, 8.434, 11.147], [1.979, 2.994, 13.425], [2.074, 9.11, 11.318], [4.117, 10.426, 15.124], [0.331, 4.617, 16.004], [2.96, 4.342, 16.045], [8.182, 10.468, 15.0], [5.223, 3.405, 14.643]]}, "run_times": ["melt and quench of 2 cells with the learned potential PET-MAD, 64 runs (154 atoms): 1,945 to 4,539 s each on 4 vCPUs (AMD EPYC, Intel Xeon).", "r²SCAN relaxation in VASP, 128 runs (154 atoms): 628 to 22,147 s each on 16 vCPUs (AMD EPYC, Intel Xeon).", "HSE06 single point in VASP, 4 runs (154 atoms): 990 to 1,889 s each on 16 vCPUs (AMD EPYC)."]}